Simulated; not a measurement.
{"formula": "Cd(BF4)F", "space_group": "C2/c", "property": "lattice thermal conductivity", "of": {"temperature_K": 300}, "method": {"name": "harmonic phonons by finite displacements in r²SCAN", "program": "Our DFT code for the forces and phonopy 4.13 for the interpolation, with our own scripts for the force constants and sums", "known_error": "In our tests of r²SCAN, 11 of 136 crystals with a measured structure had an imaginary mode, and in 7 crystals whose lowest mode was at 20i to 73i cm⁻¹, VASP's lay within 9 cm⁻¹ of it."}, "notes": ["Wavevectors q are in the reciprocal axes of the conventional cell.", "The remaining notes are on the crystal's structure and ground state.", "The gap of a halide in r²SCAN is typically 25 to 35% too narrow, by our tests."], "caution": "Some of these results are doubtful; see the notes after them.", "structure": {"cell": {"a": 7.99, "b": 7.319, "c": 7.918, "beta": 120.42}, "sites": [["Cd", "4a", 0, 0, 0], ["B", "4e", 0, 0.4082, 0.25], ["F", "4e", 0, 0.9098, 0.25], ["F", "8f", 0.0219, 0.2977, 0.4053], ["F", "8f", 0.1642, 0.4815, 0.8158]], "relaxed_in": "r²SCAN", "starting_structure": "a calculated one from the Alexandria database"}, "values": {"conductivity_W_per_m_K": null}, "ground_state": {"method": "r²SCAN", "program": "our DFT code", "energy_above_hull_meV_per_atom": 47, "magnetic_order": "none"}, "notes_on_the_results": {"notes": ["No conductivity was calculated, since the Boltzmann equation needs every phonon to be real.", "There are imaginary modes at 2 of the 7 wavevectors that were calculated. The lowest calculated mode is 21i cm⁻¹ at q = (0, 0, 1/3). It has 90% of its kinetic energy on F. F moves furthest. So the crystal would probably distort at 0 K, unless zero-point motion prevents it. Heat can make such a structure stable, which harmonic phonons can't show."]}, "run_times": {"this_property": ["Our DFT code, r²SCAN single point, 28 runs (14 atoms): from 13 s (63 k-points) to 34 s (72 k-points) on 4 vCPUs (Intel Xeon), summing to 12 min.", "Our DFT code, r²SCAN single point, 102 runs: from 6 s (28 atoms, 36 k-points) to 46 s (42 atoms, 21 k-points) on 16 vCPUs, summing to 28 min.", "Our DFT code, r²SCAN DFPT permittivity and Born charges with their ground state (14 atoms, 63 k-points, further k-points of its own for the field's response): 18 s on 16 vCPUs (Intel Xeon).", "phonopy, phonon spectrum and thermal properties from given force constants (14 atoms): 4 s on 4 vCPUs (AMD EPYC).", "phonopy, phonon density of states from given force constants (14 atoms): 3 s on 4 vCPUs (AMD EPYC).", "Together these used 8.3 vCPU-hours."]}}